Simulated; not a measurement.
{"formula": "RbIBrF", "space_group": "R3m", "property": "refractive index and optical absorption", "method": {"name": "r²SCAN+rVV10 by independent particles, moved to HSE06's gap, without excitons, local fields, phonons or spin–orbit coupling", "program": "dft", "known_error": "In our tests on 54 crystals with direct gaps over 1.2 eV, it missed the refractive index measured below the gap by 3% on average, while Abbe numbers were about a quarter too high, and absorption near the edge was often only half the measured."}, "notes": ["Local fields, which are strong in a molecule or a molecular ion, would lower the index most along its bonds, and can halve the birefringence. If p, d or f levels of I form a band edge, spin–orbit coupling mixes them, which can brighten a weak or forbidden transition, though not one that parity forbids, and can shrink the spread between polarisations.", "The onsets share the error of HSE06's gap. In our tests on 150 semiconductors to which it gave 1 to 4 eV, HSE06 missed the measured gap by 0.3 eV on average, and was up to about 1 eV too narrow in ionic ones.", "Coordinates of k are in the reciprocal axes of the conventional cell.", "The remaining notes are on the crystal's structure and ground state.", "The gap of a halide in r²SCAN+rVV10 is typically 25 to 35% too narrow, by our tests.", "With spin–orbit coupling a gap in r²SCAN+rVV10 is usually too narrow, so it needn't be nearer the real one than the gap without."], "caution": "Some of these results are doubtful; see the notes after them.", "values": {"refractive_index_at_long_wavelengths": 1.73, "electronic_permittivity": 3.0, "refractive_index_at_589_nm": 1.78, "refractive_index_at_589_nm_by_polarisation": {"across c": 1.57, "along c": 2.14}, "birefringence_at_long_wavelengths": 0.493, "birefringence_at_589_nm": 0.562, "abbe_number": 20, "onset_of_direct_absorption_at_1_per_μm_eV": 3.71, "onset_above_band_gap_eV": 0.77, "onset_of_direct_absorption_at_10_per_μm_eV": 5.12, "direct_absorption_at_589_nm_per_μm": 0, "efficiency_of_an_ideal_solar_cell_0.5_μm_thick_by_direct_absorption_percent": 2.1}, "structure": {"cell": {"a": 4.701, "c": 22.472}, "sites": [["Rb", "3a", 0, 0, 0], ["I", "3a", 0, 0, 0.4552], ["Br", "3a", 0, 0, 0.5719], ["F", "3a", 0, 0, 0.357]], "relaxed_in": "r²SCAN+rVV10", "starting_structure": "a calculated one from the Open Quantum Materials Database"}, "ground_state": {"method": "r²SCAN+rVV10", "program": "dft", "energy_above_hull_meV_per_atom": 79, "magnetic_order": "none"}, "notes_on_the_results": {"notes": ["Every transition is moved up by 0.85 eV, which makes the least direct gap 3.00 eV, as in HSE06. The band gap in HSE06 is 2.94 eV, and without phonons nothing is absorbed between the two.", "The transition across r²SCAN+rVV10's least direct gap, at the zone-boundary point k = (0, 0, 1.5), is weak: its Kane energy 2|p|²/m is 0.17 eV, as a mean over polarisations (0.25 across c and 0.00 along c). That is summed over the 2 transitions within about 0.03 eV of the lowest. The first transition at that point whose mean Kane energy is 1 eV or more lies 2.00 eV higher.", "Direct absorption that is under 1 per μm, but can still matter in a thick piece, begins at the least direct gap of 3.00 eV.", "Some polarisation reaches 1 per μm at 3.15 eV, and at 3.75 eV all of them do, a spread of 0.60 eV. By axis, it is first reached at 3.15 eV across c and 3.75 eV along c.", "Up to 10 eV, the mean ε₂, smoothed by 0.1 eV, has peaks of 0.28 at 4.4 eV, 11 at 5.8 eV and 2.9 at 8.7 eV.", "Sunlight (AM1.5G) offers 2.2 mA/cm² above the band gap of 2.94 eV, of which a film 500 nm thick on a mirror, with no reflection at its front, absorbs 0.9 by direct transitions. With only the radiative loss of a perfect absorber with that gap, a film's efficiency would be 2.1%.", "Spin–orbit coupling, which is left out, narrows the least direct gap by 0.28 eV, and may move the onsets by as much. The Abbe number would be lower, with the edge so near to blue light."]}, "run_times": {"this_property": ["HSE06 single point with band energies (4 atoms, 64 k-points, bands at 2 k-points): 13 s on 16 vCPUs (Intel Xeon).", "r²SCAN+rVV10 single point with independent-particle optics (4 atoms, 108 k-points, 46 bands, k·p interpolation between the k-points): 32 s on 4 vCPUs (Intel Xeon).", "r²SCAN+rVV10 single point with independent-particle optics (4 atoms, 108 k-points, 1 k-point for the optics, 9 empty bands): 23 s on 4 vCPUs (Intel Xeon).", "Together these used 7.1 vCPU-minutes."]}}